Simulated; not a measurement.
{"formula": "Y2Ni16Al", "space_group": "R3m", "property": "plasma frequency and Fermi velocity", "method": {"name": "r²SCAN", "program": "The DFT code and BoltzTraP2 26.3.1", "known_error": "In our tests on 28 metals, its plasma frequencies missed the measured ones by 13% in the median and were mostly too high, most of all in the magnets Fe and FeSn, at 1.7 and 2.6 times the measured."}, "notes": ["BoltzTraP2 interpolated the bands from 2128 irreducible k-points. The sums over the Fermi surface are at 300 K, without spin–orbit coupling. The plasma frequency is Drude's, unscreened. All electrons are taken to have one mean free path λ, which isn't calculated. Correlations that make electrons heavier are left out.", "These are the figures of the magnetic order that is given, and can change much with that order.", "The remaining notes are on the crystal's structure and ground state.", "r²SCAN can give a metal moments that are too large, or that the real one lacks, and can choose the wrong order."], "structure": {"cell": {"a": 8.219, "c": 12.031}, "sites": [["Y", "3a", 0, 0, 0], ["Y", "3a", 0, 0, 0.3126], ["Ni", "3a", 0, 0, 0.552], ["Ni", "9b", 0.1654, 0.8346, 0.8309], ["Ni", "9b", 0.1675, 0.8325, 0.1423], ["Ni", "9b", 0.1677, 0.8323, 0.4873], ["Ni", "18c", -0.0002, 0.2957, 0.653], ["Al", "3a", 0, 0, 0.7436]], "relaxed_in": "r²SCAN", "starting_structure": "a calculated one from the Alexandria database"}, "values": {"plasma_frequency_eV": 2.88, "rms_fermi_velocity_1e5_m_per_s": 1.95, "resistivity_times_mean_free_path_1e-16_ohm_m2": 16.4, "lowest_plasma_frequency_eV": 2.68, "highest_plasma_frequency_eV": 2.97, "resistivity_times_mean_free_path_along_best_axis_1e-16_ohm_m2": 15.5, "resistivity_times_mean_free_path_along_worst_axis_1e-16_ohm_m2": 18.4, "spin_polarisation_of_current_percent": 57}, "ground_state": {"method": "r²SCAN", "program": "dft", "energy_above_hull_meV_per_atom": 31, "magnetic_order": "ferromagnetic"}, "notes_on_the_results": {"notes": ["The plasma frequency is 2.97 eV in the ab plane and 2.68 along c, with a root mean square of 2.88.", "The resistivity times λ is 15.5 × 10⁻¹⁶ Ω m² in the ab plane and 18.4 along c, with a harmonic mean of 16.4.", "The mean plasma frequency is 2.55 eV for the majority spin and 1.34 eV for the minority spin, which add in squares. In these sums the two spins have 0.18 and 0.85 states per eV and atom, with root-mean-square velocities of 4.15 and 1.00 × 10⁵ m/s. With one relaxation time, the current's spin polarisation is 57%, in favour of the majority spin."]}, "run_times": {"this_property": ["r²SCAN single point with band energies, 24 runs (19 atoms, 400 k-points, spin-polarised): from 53 s (bands at 50 k-points) to 4.4 min (bands at 236 k-points) on 16 vCPUs, summing to 47 min.", "BoltzTraP2, band interpolation and Boltzmann transport, 5 runs (19 atoms): from 9 s (27 bands, 50 irreducible k-points) to 37 s (28 bands, 2,128 irreducible k-points) on 4 vCPUs, summing to 80 s.", "Together these used 13 vCPU-hours."]}}